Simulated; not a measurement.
{"formula": "MnRu6Al5", "space_group": "Cmmm", "property": "altermagnetism and spin splitting", "method": {"name": "r²SCAN", "program": "dft", "known_error": "Its classing of a given order agreed with a second analysis for all 137 antiferromagnets in our tests, so it is as sure as the calculated order and structure."}, "notes": ["In the calculated order, spins are opposed in all of the Mn–Mn pairs at 4.21 Å and in none at 5.96 Å. The real crystal's pattern can be another.", "The remaining notes are on the crystal's structure and ground state.", "r²SCAN can give a metal moments that are too large, or that the real one lacks, and can choose the wrong order."], "structure": {"cell": {"a": 4.211, "b": 12.643, "c": 5.963}, "sites": [["Mn", "2a", 0, 0, 0], ["Ru", "4l", 0, 0.5, 0.248], ["Ru", "8n", 0, 0.166, 0.2502], ["Al", "2d", 0, 0, 0.5], ["Al", "4i", 0, 0.3336, 0], ["Al", "4j", 0, 0.3347, 0.5]], "relaxed_in": "r²SCAN", "starting_structure": "a calculated one from the Alexandria database"}, "values": {"is_altermagnet": false, "largest_spin_moment_within_a_sphere_μB": 3.02}, "ground_state": {"method": "r²SCAN", "program": "dft", "energy_above_hull_meV_per_atom": 3, "magnetic_order": "antiferromagnetic"}, "notes_on_the_results": {"notes": ["It isn't an altermagnet, since a translation takes one spin's atoms to the other's, which makes the two spins' bands the same at every k-point. None of the orders that were searched is one."]}}